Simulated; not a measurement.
{"formula": "S2I2O11", "space_group": "P2_1/c", "property": "point defect", "of": {"defect": "Cl on O's site", "site": ["O", "4e", 0.0781, 0.6669, 0.6832]}, "method": {"name": "HSE06 supercell at one k-point, with the atoms held where r²SCAN+rVV10 left them after a search in PBEsol, and corrected for its size", "program": "VASP 6.6.1, with our DFT code for the band gap and the permittivities, and pydefect 0.10.1 for the correction"}, "notes": ["Only the nearest neighbours are listed, so longer bonds may be left out.", "The remaining notes are on the crystal's structure and ground state.", "The gap in r²SCAN+rVV10 is typically 20 to 30% too narrow, by our tests."], "caution": "Some of these results are doubtful; see the notes after them.", "values": {"host_band_gap_eV": 4.33, "stable_charges": [1, 0, -1], "transition_levels": [{"charges": "+1/0", "above_valence_band_eV": 3.01, "below_conduction_band_eV": 1.32}, {"charges": "0/-1", "above_valence_band_eV": 3.28, "below_conduction_band_eV": 1.06}]}, "structure": {"cell": {"a": 9.13, "b": 10.251, "c": 8.742, "beta": 94.48}, "sites": [["S", "4e", 0.1884, 0.1471, 0.2199], ["S", "4e", 0.3051, 0.0948, 0.7215], ["I", "4e", 0.111, 0.6686, 0.8827], ["I", "4e", 0.4187, 0.7149, 0.3822], ["O", "4e", 0.0781, 0.6669, 0.6832], ["O", "4e", 0.0838, 0.1984, 0.096], ["O", "4e", 0.1185, 0.0812, 0.3407], ["O", "4e", 0.1759, 0.027, 0.662], ["O", "4e", 0.2086, 0.6648, 0.4011], ["O", "4e", 0.2525, 0.2227, 0.8121], ["O", "4e", 0.3103, 0.0846, 0.1575], ["O", "4e", 0.3243, 0.6181, 0.8933], ["O", "4e", 0.3878, 0.1464, 0.5947], ["O", "4e", 0.3979, 0.0325, 0.8418], ["O", "4e", 0.4181, 0.7102, 0.1812]], "relaxed_in": "r²SCAN+rVV10", "starting_structure": "a calculated one from the Materials Project"}, "ground_state": {"method": "r²SCAN+rVV10", "program": "our DFT code", "energy_above_hull_meV_per_atom": 0, "magnetic_order": "none"}, "notes_on_the_results": {"notes": ["Charges from +1 to −1 were calculated, in a supercell of 120 atoms whose images lie 12.1 Å apart. There, at one mean-value k-point, away from Γ, VASP relaxed twelve defect structures with PBEsol, and then, with r²SCAN+rVV10, the best at each charge that the defect held. A relaxation stops, often at its first step in the second functional, once it is predicted to gain under 4 meV more in the first or 8 meV in the second, and that gain is counted. One that runs out of steps may have up to 50 meV left. The size correction (after Kumagai and Oba) uses a static permittivity of 4.0 to 19.0 by axis. Of three sites it is on the one that is lowest at a charge of +1, by 1.32 and 1.51 eV in PBEsol. Its other charges were started only there, and on another site its levels may differ. Of the eleven sites that O has, only three were calculated.", "VASP then ran HSE06 on three of the defect's structures and on the perfect cell, with the atoms held. Those are the states that were stable in r²SCAN or might become so, and the hybrid hasn't tested any other charge. The valence-band top is the perfect cell's highest level, moved by r²SCAN's step from its k-point to the true top, and the gap of 4.3 eV is HSE06's by our DFT code. These values leave out spin–orbit coupling, which narrows the ground state's gap by 0.06 eV.", "As the Fermi level rises through the gap, the defect's charge goes from +1 to 0, then −1. (+1/0) lies 3.01 eV above the valence-band top and 1.32 eV below the conduction-band bottom. (0/−1) lies 3.28 eV above the valence-band top and 1.06 eV below the conduction-band bottom.", "Counting from the valence-band top, the study from r²SCAN+rVV10's energies, in the same gap, has (+1/0) at 2.97 eV; (0/−1) at 3.28 eV.", "At a charge of +1, it has 1 I at 2.27 Å and 1 O at 2.75 Å, where O had 1 I at 1.75 Å and 1 O at 2.77 Å. At a charge of 0, with one unpaired electron and 79% of the atoms' spin on one I and one Cl, it has 1 I at 2.48 Å and 3 O at 2.74 to 2.98 Å, where O had 1 I at 1.75 Å and 3 O at 2.77 to 2.82 Å. At a charge of −1, it has 2 I at 2.56 to 2.86 Å and 4 O at 2.70 to 3.11 Å, where O had 1 I at 1.75 Å and 4 O at 2.77 to 3.14 Å, and lies 0.5 Å off the site, and one I atom has moved 0.7 Å away from the defect's site.", "In the study in r²SCAN, the last electron at a charge of −1 is bound hardly more deeply, if at all, than one that traps itself in the perfect crystal, which gains 1.00 eV with its self-interaction avoided. So it may belong or pass to the host, and that charge may not be stable. HSE06 often makes so wide a gap too narrow, by a few tenths of an eV or, in the widest, by over 2 eV, so levels may lie further from one edge or both than is given, and one just inside the true gap may be missed."], "on_the_method": {"known_error": "Twenty donors' levels were 0.13 eV from measured ones on average, but the eight deeper than 0.1 eV were 0.3 off and the worst 1.2."}}, "run_times": {"this_property": ["Our DFT code, r²SCAN single point, 2 runs (60 atoms): 17 s (16 k-points) and 23 s (54 k-points) on 16 vCPUs (AMD EPYC).", "Our DFT code, r²SCAN single point with band energies (60 atoms, 16 k-points, bands at 60 k-points): 52 s on 16 vCPUs (AMD EPYC).", "Our DFT code, r²SCAN single point with band energies (60 atoms, 16 k-points, bands at 15 k-points): 1.8 min on 4 vCPUs (Intel Xeon Platinum 8259CL).", "Our DFT code, HSE06 single point with band energies (60 atoms, 8 k-points, bands at 2 k-points): 4.2 min on 32 vCPUs (Intel Xeon).", "Our DFT code, r²SCAN single point with band energies (60 atoms, 36 k-points, bands at 4 k-points): 46 s on 16 vCPUs (Intel Xeon).", "Our DFT code, r²SCAN DFPT Γ-point phonons, permittivity and Born charges with their ground state (60 atoms, 16 k-points, further k-points of its own for the field's response): 11 s on one H100 GPU.", "pydefect, finite-size charge corrections, 13 runs: 2 to 4 s each on 4 vCPUs (AMD EPYC), summing to 34 s.", "Its runs, timed or not, include those on the perfect crystal, and the semilocal search for the defect's structures."]}}